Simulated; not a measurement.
{"formula": "HfTi5Ru4", "space_group": "P4/mmm", "property": "electric field gradients and quadrupole couplings", "method": {"name": "r²SCAN", "program": "dft", "known_error": "In our tests on 74 crystals, 83 quadrupole couplings of various elements lay typically 10% from the measured ones, and within 25% four times in five, though small ones can be far off."}, "notes": ["The gradients are for atoms at rest. Vzz is the tensor's principal value of largest size. A coupling is the size of eQVzz/h, for the isotope's tabulated quadrupole moment Q (Stone, IAEA, INDC(NDS)-0833, 2021). A site's number counts its element's sites in the structure's order.", "Spin–orbit coupling is left out, which can move the gradients at and beside Hf. In our tests it moved some heavy elements' by next to nothing, and Bi's in Bi₂Se₃ by over half."], "caution": "Some of these results are doubtful; see the notes after them.", "structure": {"cell": {"a": 3.078, "c": 16.234}, "sites": [["Hf", "1a", 0, 0, 0], ["Ti", "1d", 0.5, 0.5, 0.5], ["Ti", "2h", 0.5, 0.5, 0.1243], ["Ti", "2h", 0.5, 0.5, 0.3114], ["Ru", "2g", 0, 0, 0.2168], ["Ru", "2g", 0, 0, 0.4058]], "relaxed_in": "r²SCAN", "starting_structure": "a calculated one from the Alexandria database"}, "values": {"sites": {"Hf": {"Vzz_1e21_V_per_m2": 3.32, "asymmetry": 0.0, "isotope": "177Hf", "quadrupole_coupling_size_MHz": 270, "highest_NQR_line_MHz": 57.9}, "Ti1": {"Vzz_1e21_V_per_m2": -0.14, "asymmetry": 0.0, "Vzz_axis": "along c", "isotope": "49Ti", "quadrupole_coupling_size_MHz": 0.856, "highest_NQR_line_MHz": 0.183}, "Ti2": {"Vzz_1e21_V_per_m2": 1.0, "asymmetry": 0.0, "Vzz_axis": "along c", "isotope": "49Ti", "quadrupole_coupling_size_MHz": 5.95, "highest_NQR_line_MHz": 1.28}, "Ti3": {"Vzz_1e21_V_per_m2": -0.17, "asymmetry": 0.0, "Vzz_axis": "along c", "isotope": "49Ti", "quadrupole_coupling_size_MHz": 1.04, "highest_NQR_line_MHz": 0.222}, "Ru1": {"Vzz_1e21_V_per_m2": -0.05, "asymmetry": 0.0, "isotope": "101Ru", "quadrupole_coupling_size_MHz": 0.566, "highest_NQR_line_MHz": 0.17}, "Ru2": {"Vzz_1e21_V_per_m2": -0.45, "asymmetry": 0.0, "isotope": "101Ru", "quadrupole_coupling_size_MHz": 5.02, "highest_NQR_line_MHz": 1.51}}}, "ground_state": {"method": "r²SCAN", "program": "dft", "energy_above_hull_meV_per_atom": 37, "magnetic_order": "none"}, "notes_on_the_results": {"notes": ["At Hf, Ru1 and Ru2, a coarser mesh of k-points may change the gradient by up to a quarter, or by 0.04 × 10²¹ V/m² where it is small."]}, "run_times": {"this_property": ["r²SCAN single point with electric field gradients, 2 runs (10 atoms): 19 s (1,350 k-points) and 42 s (2,646 k-points) on 16 vCPUs (Intel Xeon)."]}}